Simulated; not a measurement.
{"step": "Rh(Me-amd)(CO)2* → Rh(CH3NC(CH3)NCH2)(CO)2* + H*", "covered_by": "H*, 16 in the cell, or 10.2 a nm²", "abbreviations": {"Me-amd": "N,N'-dimethylacetamidinate, C4H9N2"}, "face": "Rh(111)", "about": "Part of a network of reactions for the thermal atomic layer deposition of Rh on itself. The slab was cut from the crystal at rev-vdW-DF2's lattice (a = 3.811 Å), and is 6.6 Å thick, with its lowest 50% of atoms held. In rev-vdW-DF2's tests of this slab with Cl, CO and an adatom, a finer k-mesh than the energies' moved an energy of adsorption by up to 0.01 eV (0.6%), a wider cell (where the site was the same) by 0.04 eV (2.1%), and more held layers by 0.06 eV (3.0%), where the percentages are of those energies' mean size. The clean slab has no moment in rev-vdW-DF2, but r²SCAN+rVV10 has a magnetic state that is 3 meV an atom lower, which isn't used.", "method": "Plane-wave PAW DFT in our DFT code. rev-vdW-DF2 made the structures and vibrations, from starts that learned potentials proposed, and r²SCAN+rVV10, optB88-vdW and RPBE are single points on those structures. optB88-vdW is close kin to rev-vdW-DF2, so their agreement shows little. RPBE has no dispersion, so it binds large fragments too weakly, to the slab and to each other. A star marks what is adsorbed. Energies are electronic, with no zero-point energy unless they say so. PET-MAD ran with D3 dispersion. The slab is Rh100, with its lowest 50 atoms held, in a cell of 1.57 nm² by 25 Å, with a dipole correction. Its k-mesh is 2×2 shifted for structures and 3×3 for energies, which are extrapolated from a Gaussian smearing of 0.2 eV. Each energy had a search for lower electronic states. rev-vdW-DF2's also tested for a magnet, and the other methods have spin only where it found one. In a bond or a structure the slab's atoms are marked (s) and the layer's (l), and z is from the slab's highest atom under the layer alone. Atoms count as bonded within 1.22 times the sum of their covalent radii plus 0.1 Å, and hollows of different stacking aren't told apart. Wavenumbers are with the slab held still, so by the reduced mass the stretch of a bond to one of its atoms is too low, by up to about half where that atom is much the lighter. The layer is held still too, so the stretch of a heavy atom's bond to one of its light atoms can be several times too low. The layer's copies are spectators, and whatever the equation names is added to them. Every structure has that same count, which stay whole on the slab but are arranged anew, and its energy is taken against the layer alone, as its own search arranged it, which needn't be the lowest way. What is added can squeeze the spectators into the rest of a small cell, which can cost more than on a wide face at this coverage. Only a metal atom that is added, bare or in a complex, may bond to spectators, and not if one of its ligands is their like. Any other bond to one counts as another species, and so as another step. Whether such a layer would form, or last at a process's temperature, isn't tested here. Each reactant and product is at its lowest found, in a cell of its own with the whole layer. But Rh(Me-amd)(CO)2* was sought by landing the free molecule, so a lower form may lie behind a barrier. A path may pass through such a form, and the values still count from the given one.", "the_layer_alone_in_rev-vdW-DF2": {"copies_by_their_bonds": {"H to 3 Rh": 16}}, "search": "The learned potential PET-MAD began 18 scans and 40 guesses with the bonds half made, tried tops in 96 further arrangements of the spectators, and refined the lowest. DFT tried 3 of its lowest paths, and a lower one may exist. Moves between sites, of the spectators too, are taken to be faster than the step.", "known_errors": ["Against 15 barriers of small molecules on Ru, Rh, Ir and NiAl, derived from measurements (three are those of functionals that match molecular beams, one of them RPBE), the mean absolute error was 0.41 eV (46% of the mean size) in rev-vdW-DF2, 0.50 (55%) in r²SCAN+rVV10, 0.35 (39%) in optB88-vdW and 0.16 (18%) in RPBE. On average rev-vdW-DF2 put the 7 from the gas 0.56 eV (77%) too low, the 5 splittings on the surface 0.29 eV (31%) too low and the 3 recombinations 0.28 eV (22%) too high. In rev-vdW-DF2, 29 differences between them of over 0.2 eV (0.87 on average) were 58% off, and 86% had the right sign. So rev-vdW-DF2 missed our pass mark (0.2 eV and 25%, with differences under 50% off and 85% right in sign). RPBE met it. Trends between faces are barely tested. No measured case had a halogen, a precursor or a large ligand, or was on Mo or a silicide.", "In all 26 whole reactions that were checked against tabulated enthalpies (of metal halides, carbonyls and RuO₄), all four methods put the way from the gaseous precursor to the film too far uphill, by a mean 1.6 to 1.9 eV a molecule (47% to 57% of the mean size). Their spread doesn't show this error, and how it's shared among the steps is unknown.", "That check is of clean faces. Among spectators only two values were checked, water's binding among O on Ru and CO's barrier to burning among O on Rh (with 0.44 of a layer, against the measured 0.5), and the mean absolute error was 0.18 eV (20% of the mean size) in rev-vdW-DF2, 0.33 (37%) in r²SCAN+rVV10, 0.18 (21%) in optB88-vdW and 0.27 (30%) in RPBE. These are too few for a pass.", "A lower arrangement may exist. A fragment that is no step's reactant has seldom had such a start.", "Of 161 random states and tops on covered faces, a search twice as long from another seed found one lower by over 0.1 eV for 29 (18%), by 1.12 eV at most, and only a higher one for 25. It found one for 1 of the 2 that had none.", "In 14 random cases with no spin in the narrower cells, VASP's r²SCAN+rVV10 gave the saddles' heights over their two ends within 0.008 eV of this program's on average (1.0% of their mean size), and 0.04 eV at worst."], "outcome": "The top is a saddle that was converged on DFT's forces, with a negative curvature along its mode. DFT relaxations from its two sides gave the structures before and after it. Those could stop at 0.05 eV/Å, so either may be a shelf and no true minimum.", "top_above_the_reactants_eV": {"covered": {"rev-vdW-DF2": 0.75, "r²SCAN+rVV10": 0.89, "optB88-vdW": 0.77, "RPBE": 0.5, "range": "0.39 eV, 54% of their mean size (0.14 eV without RPBE)"}, "clean": {"rev-vdW-DF2": 0.7, "r²SCAN+rVV10": 0.82, "optB88-vdW": 0.71, "RPBE": 0.42}}, "top_above_the_free_molecule_eV": {"covered": {"rev-vdW-DF2": -2.5, "r²SCAN+rVV10": -3.05, "optB88-vdW": -2.45, "RPBE": -0.11, "range": "2.94 eV, 145% of their mean size (0.60 eV without RPBE)", "signs": "agree"}, "clean": {"rev-vdW-DF2": -2.86, "r²SCAN+rVV10": -3.4, "optB88-vdW": -2.8, "RPBE": -0.56}}, "rise_of_the_top_from_the_clean_face_eV": {"rev-vdW-DF2": 0.36, "r²SCAN+rVV10": 0.35, "optB88-vdW": 0.35, "RPBE": 0.45, "range": "0.10 eV, 26% of their mean size (0.01 eV without RPBE)", "signs": "agree"}, "entrance": "PET-MAD pressed the molecule through the layer onto the slab and lifted it off in several ways, and DFT relaxed only the highest point of the lowest one or two, with the height of its centre held and springs that keep its bonds from stretching far, which can raise it. A point whose layer then moved by over 0.8 Å is passed over, so the easiest way in may be lower. It lay 2.2 Å from the slab, and at -0.90 eV against the free molecule in rev-vdW-DF2. So no clear barrier over the gas was seen, but the potential may hide one further in.", "rates": {"about": "By transition-state theory, at kT/h over the highest in free energy of the top and the two sides, with no tunnelling, diffusion or count of equivalent paths. Where two fragments meet, a constant is per site, and is to be multiplied by both coverages. The adsorbate's atoms vibrate harmonically on a rigid slab, with imaginary modes and those under 50 cm⁻¹ raised to that, which understates the entropy of what is loosely bound. They leave out the layer's own vibrations and the entropy of its arrangements. The products apart have no energy here, so no rise to them is counted.", "°C": [200, 300, 400], "forward": {"rev-vdW-DF2_zero_point_change_to_the_top_eV": -0.18, "rev-vdW-DF2_prefactor_over_the_top_at_300_°C_per_s": "1.4e+14", "log10_rate_constant_per_s": {"rev-vdW-DF2": [7.9, 9.1, 10.0], "r²SCAN+rVV10": [6.5, 7.9, 8.9], "optB88-vdW": [7.8, 9.0, 9.8], "RPBE": [10.6, 11.3, 11.8], "range": [4.1, 3.4, 2.9], "range_without_RPBE": [1.4, 1.2, 1.1]}}, "from_the_gas": {"about": "Of an ideal gas that is trapped at every collision, and then either leaves or takes this step, on 15 sites a nm². It assumes a free way to where the path begins, which may be a ready hole in the layer, so the real chance may be orders of magnitude lower.", "collisions_per_site_and_s_at_10_Pa": [5200.0, 4700.0, 4300.0], "log10_chance_per_collision_if_the_way_in_is_free": {"rev-vdW-DF2": [0.0, 0.0, 0.0], "r²SCAN+rVV10": [0.0, 0.0, 0.0], "optB88-vdW": [0.0, 0.0, 0.0], "RPBE": [-3.9, -4.3, -4.5], "range": [3.9, 4.3, 4.5], "range_without_RPBE": [0.0, 0.0, 0.0]}}}, "in_rev-vdW-DF2": {"apart": {"Rh(Me-amd)(CO)2*": "Rh to 3 Rh; N to 1 Rh; C to 3 Rh; C to 1 Rh", "H*": "H to 3 Rh"}, "along_the_path": {"before": {"eV_against_the_top_on_the_structures_mesh": -0.53, "parting_C13–H16_Å": 1.12, "bonded": "Rh to 3 Rh; C to 1 Rh (×2)"}, "top": {"eV_against_the_top_on_the_structures_mesh": 0.0, "parting_C13–H16_Å": 1.6, "bonded": "Rh to 3 Rh; C to 1 Rh (×3); H to 2 Rh"}, "after": {"eV_against_the_top_on_the_structures_mesh": -0.42, "parting_C13–H16_Å": 2.24, "bonded": "Rh to 3 Rh; C to 1 Rh (×3); H to 3 Rh"}}, "at_the_top": {"bonds_to_the_slab_Å": {"Rh1–Rh(s)": [2.56, 2.65, 2.71], "C13–Rh(s)": [2.54], "H16–Rh(s)": [1.7, 1.98], "C17–Rh(s)": [1.95], "C19–Rh(s)": [1.93]}, "own_bonds_Å": {"Rh1–N6": 2.1, "C2–N6": 1.45, "N6–C7": 1.32, "C7–C8": 1.49, "Rh1–N12": 2.06, "C7–N12": 1.37, "N12–C13": 1.36, "Rh1–C17": 2.07, "C17–O18": 1.18, "Rh1–C19": 2.05, "C19–O20": 1.18}, "bader_charge_e": -0.06, "bader_charges_e": {"Rh1": 0.58, "C2": 0.35, "N6": -1.1, "C7": 1.01, "C8": 0.01, "N12": -1.12, "C13": 0.41, "C17": 0.83, "O18": -1.09, "C19": 0.83, "O20": -1.09}, "work_function_eV": {"the_layer_alone": 5.46, "with_it": 4.74}, "wavenumbers_cm-1": "810i 23 46 53 63 68 77 87 101 110 141 158 198 215 223 232 253 292 314 358 371 392 407 423 438 460 494 513 563 571 740 794 927 994 1015 1061 1084 1124 1161 1252 1345 1362 1393 1412 1418 1422 1439 1442 1544 1554 1808 1824 2906 2924 2960 2965 3007 3026 3049 3064", "to_the_nearest_spectators_Å": ["H16–H(l) 2.25", "H5–H(l) 2.42", "H15–H(l) 2.61"], "structure_Å": "Rh1 0.00 0.00 2.12; C2 -1.89 -2.27 3.67; H3 -1.81 -2.75 4.66; H4 -2.69 -1.53 3.70; H5 -2.16 -3.04 2.92; N6 -0.65 -1.61 3.31; C7 0.55 -2.15 3.38; C8 0.88 -3.52 3.85; H9 0.20 -3.84 4.64; H10 0.77 -4.23 3.00; H11 1.92 -3.58 4.21; N12 1.45 -1.22 2.92; C13 2.75 -1.40 2.56; H14 3.28 -2.23 3.06; H15 3.34 -0.48 2.52; H16 3.20 -2.22 1.27; C17 -1.74 1.12 2.07; O18 -2.41 1.46 2.97; C19 1.27 1.59 1.96; O20 1.68 2.23 2.87; Rh(s) -0.10 -1.25 -0.12; Rh(s) -1.47 1.10 0.14; Rh(s) 1.26 1.15 0.08; Rh(s) 2.60 -1.22 0.04; Rh(s) 3.93 -3.54 0.00; H(l) 2.56 -4.35 0.94; H(l) -2.75 -4.31 0.95; H(l) 5.27 0.32 0.95"}}, "notes_on_the_results": {"doubts": ["Rh(Me-amd)(CO)2* has a ligand that touches its Rh only by another atom than the usual C, which is 2.59 Å away.", "Rh(Me-amd)(CO)2* on the clean face has a ligand that touches its Rh only by another atom than the usual C, which is 2.60 Å away."]}, "run_times": ["a search for a fragment's layers with the learned potential PET-MAD (137 atoms): 1,607 s on 16 vCPUs (AMD EPYC).", "anneals by molecular dynamics, and relaxations with a learned potential, and not DFT (116 atoms): 69 s on one shared H100.", "relaxations with a learned potential, and not DFT (116 atoms): 1 s on one shared H100.", "rev-vdW-DF2 relaxation of a slab in our DFT code, 4 runs (116 atoms): 57 to 90 s each on 16 vCPUs (AMD EPYC).", "rev-vdW-DF2 single point on a slab in our DFT code, with a search for lower electronic states, 4 runs (116 to 136 atoms): 55 to 1,674 s each on 16 vCPUs (AMD EPYC, Intel Xeon).", "a search for a fragment's poses with the learned potential PET-MAD (120 atoms): 2,304 s on 16 vCPUs (AMD EPYC).", "a search for a step's saddles with the learned potential PET-MAD, 2 runs (120 to 136 atoms): 1,268 to 1,563 s each on 16 vCPUs (AMD EPYC).", "a search for a fragment's poses among spectators with the learned potential PET-MAD (136 atoms): 1,245 s on 16 vCPUs (AMD EPYC).", "rev-vdW-DF2 search for a saddle and its ends in our DFT code, with the learned potential PET-MAD choosing the steps (136 atoms): 3,815 s on 16 vCPUs (Intel Xeon).", "r²SCAN+rVV10 single point on a slab in our DFT code, with a search for lower electronic states, 2 runs (116 to 136 atoms): 367 to 368 s each on 16 vCPUs (AMD EPYC).", "optB88-vdW single point on a slab in our DFT code, with a search for lower electronic states, 2 runs (116 to 136 atoms): 78 to 126 s each on 16 vCPUs (AMD EPYC).", "RPBE single point on a slab in our DFT code, with a search for lower electronic states, 2 runs (116 to 136 atoms): 70 to 96 s each on 16 vCPUs (AMD EPYC).", "rev-vdW-DF2 force constants of an adsorbate by finite differences in our DFT code, 4 runs (136 atoms): 1,000 to 1,469 s each on 16 vCPUs (AMD EPYC, Intel Xeon)."]}